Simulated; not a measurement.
{"title": "Selective deposition: a molecule's loss from a full layer of Hacac [acetylacetone (enol)] on amorphous Si₃N₄ with 4.3 NH₂ and 4.3 NH per nm², by heat", "notation": "A star marks what is bound to the surface. Where an atom or a bond is called the face's, it may be the layer's.", "scope": "Only a few sorts of loss were searched, and “the by-product” is whatever leaves the layer. The molecule's going back as it came isn't among them. A step that takes a proton of the face's was tried only for a molecule with one nearby. No other isomer of what leaves was searched.", "series": [{"series": "Selective deposition: a molecule's loss from a layer of Hacac [acetylacetone (enol)] on each surface, by heat", "what_changes": "the surface"}, {"series": "Selective deposition: a molecule's loss from a layer of each inhibitor on amorphous Si₃N₄ with 4.3 NH₂ and 4.3 NH per nm², by heat", "what_changes": "the inhibitor"}], "method": {"slab": "The slab was cut from a glass that learned NEP potentials quenched from the melt, and that r²SCAN+rVV10 relaxed to zero stress. Its lower part is held, and the cut bonds there are capped with H. The learned PET-MAD-S 1.6 annealed both the glass and the slab's top, and r²SCAN+rVV10 then chose among several forms. It carries a layer of C₅H₇O₂ from Hacac, held by O–Si bonds, in place of some of the face's NH₂ (Hacac + NH₂* → C₅H₇O₂* + NH₃), with 4 in the cell, or 3.4 per nm². Learned potentials proposed that packing, and it's full by our own criterion. For each sort of loss up to three molecules were tried, from the half that the potential finds better held (or the nearest pairs, for a disulfide), and the easiest is given. A weaker one may go sooner, and the last ones later. For this record DFT relaxed all but the 39 held atoms of the slab's 149 (Si₃₁C₂₀H₄₈N₄₂O₈), in a periodic cell of 10.73 by 10.87 Å at 87° (1.16 nm²) that is 27.5 Å high.", "dft": "Plane-wave PAW DFT, with a cutoff of 540 eV (around which the plane waves fade out), the Γ point alone, Gaussian smearing of 0.01 eV and a dipole correction. Each gas is one molecule in a box, at the same cutoff. Structures were converged on r²SCAN+rVV10's own forces, to 0.03 eV/Å unless a doubt says otherwise, by our optimiser, in which a learned potential only chooses the next point. Each energy is then a single point with a search for lower electronic states, magnetic ones included. The values in HSE06-D3(BJ), optB88-vdW, rev-vdW-DF2 and ωB97M-V are such single points on r²SCAN+rVV10's structures, and not those methods' own minima or saddles.", "search_for_reactions": "The sorts of reaction were chosen by rule, from the molecule's groups and the face's sites. Each was searched with the potential PET-MAD (PET-MAD-S 1.6, learned from r²SCAN without spin), with D3(BJ) added, from many conformers at a few sites of each kind, by climbing from half-made bonds and by driving them. DFT followed the likeliest paths of the likeliest sorts, going by their tops and by how firmly their products are held. A product is its own path's, and a lower one may lie at another site. No barrier was searched for between the layer and a path's own start. A lower path, or another reaction altogether, may exist.", "warnings": "The optimiser's points go through the program's interface for dynamics, which can warn of a trajectory's energy whenever the search jumps to an unrelated structure. A real change of electronic state at a given structure shows against its single point, and is then listed as a doubt.", "states": "All of these are r²SCAN+rVV10's, unless a key names another method. An atom's number is its place in the cell, and a bonded neighbour is any atom within about 1.3 times the sum of the covalent radii, which at a saddle can be a mere contact. A slab's gap and edges are those of the whole thin slab at its k-points, surface states and underside included, so they aren't the material's own. The dipole is the whole cell's, and is positive where its positive end is on top. Positions are those of the molecule and the atoms that hold it, with the vacuum along +z."}, "known_errors": ["This method's transition states missed our check against measurements: r²SCAN+rVV10 put 18 of 19, mostly of small molecules on silicon and metals, lower against the gas than experiments do, and was off by 0.38 eV on average (76% of their mean size, or 3.7 decades in a rate at 250 °C), and rev-vdW-DF2 by 0.30 eV (59%). A second check judged r²SCAN+rVV10's mean errors by pass marks that we fixed beforehand. Its measurements are mostly of small molecules, and its desorptions mostly of weakly bound ones, near 200 K. The 55 free-energy barriers to desorption from metals were 22% off, mostly too high, which passes, but is no better than guessing one value for all (rev-vdW-DF2 was 30% off, mostly too low, and misses). Without Au and Ag r²SCAN+rVV10's error is 32%, which would miss. The 31 on bare oxides and graphite were 18% off, which passes (rev-vdW-DF2 was 29% off, and misses). The 20 prefactors of desorption were 1.5 decades off, mostly too high, which only just passes, but is no better than guessing one value for all. The 16 free-energy barriers to a first reaction on metals were 26% off, mostly too low, which misses (rev-vdW-DF2 was 26% off, mostly too low, and misses). The 14 free-energy barriers to a layer's decomposition on metals were 51% off, mostly too high, which misses, and is no better than guessing one value for all (rev-vdW-DF2 was 50% off, and misses). The worst was four times too high, in a perfect layer that left its fragments no free site, and 3 more layers gave no value. The 10 chances that a precursor reacts at a collision were 4.2 decades off, too high in 8, which misses, and is no better than guessing one value for all (rev-vdW-DF2 was 4.0 decades off, too high in 8, and misses). About half of those references are our estimates from the dose that saturates a face, whereas the calculation is for its best site. The 12 chances that H₂ or CH₄ reacts at a collision with a metal were 1.6 decades off, too high in 12, which passes (rev-vdW-DF2 was 1.0 decades off, too high in 10, and passes). The 43 full layers' densities were 27% off, which misses. On metals the outcome was right for 42 of 43 molecules that react on heating, and 18 of 27 that leave whole, which misses. Another 5 of its slowest cases hadn't ended. No rate was checked for a precursor of Mo, Ru or Hf, on a native oxide, or for any precursor on a layer.", "Outside the rates, energies are electronic ones, extrapolated to no smearing, with no zero-point, thermal or entropy terms and no spin–orbit coupling. They hold for this slab and coverage, and the slab's size wasn't varied for this case.", "The layer is one small, perfect patch, and its neighbours' rearranging adds noise to every energy. A molecule beside a gap, a step or an earlier loss may go much sooner. One that has made further bonds to the face or to its neighbours, which this layer leaves out, may go much later.", "These are calculated steps on ideal slabs, and no forecast of whether or where a film grows, even where the methods agree. A rule that we built on such steps called 22 of 50 published cases of selective deposition rightly (44%), where always saying “no selectivity” gets 25.", "The Si₃N₄ slab isn't in its lowest form. The values here count from the slab as it was prepared, unless they say otherwise."], "doubts": ["This is one patch of 1.2 nm² of one glass, whose sites differ from each other and from other patches'. Its top has tetrahedra that share an edge, which may be unusually reactive.", "Some of these results are doubtful; see the notes after them."], "reactions": [{"sort": "leaving with a proton of the face's", "equation": "C₅H₇O₂* + H* → Hacac", "outcome": "No saddle was found, and the barrier is unknown. The atoms were dragged into the product's bonding, and fell out of it when they were let go. The path ends +0.08 eV from the products apart, with a force of 1.6 eV/Å, so it may rise well above them. The highest state that was calculated on it, the path's end, stands in for its top. The path gave no sound product, so that was searched for apart, with the potential, and relaxed by DFT.", "doubts": ["Some of these results are doubtful; see the notes after them."], "values": [{"quantity": "energy of the constrained top, from the surface before it", "eV": {"r²SCAN+rVV10": 4.23, "HSE06-D3(BJ)": 4.41, "optB88-vdW": 3.76, "rev-vdW-DF2": 3.66, "ωB97M-V": 4.45}, "agreement": "The slab's 5 methods with dispersion agree on the sign, and span 0.79 eV, or 19% of r²SCAN+rVV10's value."}, {"quantity": "reaction energy with the by-product in the gas, from the surface before it", "eV": {"r²SCAN+rVV10": 3.76, "HSE06-D3(BJ)": 3.68, "optB88-vdW": 3.75, "rev-vdW-DF2": 3.38, "ωB97M-V": 4.01}, "agreement": "The slab's 5 methods with dispersion agree on the sign, and span 0.63 eV, or 17% of r²SCAN+rVV10's value."}], "states": [{"state": "the constrained top", "lengths_Å": {"H88–O124": 1.01, "N67–Si64": 2.33, "N67–H88": 3.09, "O128–Si64": 3.01}, "bonded_neighbours_Å": {"Si64": "N43 1.63, N55 1.70, N65 1.77, N67 2.33", "N67": "Si52 1.73, Si60 1.86, Si64 2.33", "H88": "O124 1.01", "O124": "H88 1.01, C123 1.32", "O128": "C126 1.25"}, "bader_charges_e": {"Si64": 2.97, "N67": -2.16, "H88": 0.65, "O124": -1.2, "O128": -1.21}, "gap_eV": {"r²SCAN+rVV10": 2.13, "HSE06-D3(BJ)": 2.99}, "dipole_e_Å": 0.25}, {"state": "the settled product", "bonded_neighbours_Å": {"Si64": "N65 1.60, N43 1.63, N55 1.67, Si47 2.56", "N67": "H88 1.02, Si60 1.74, Si52 1.75", "H88": "N67 1.02"}, "bader_charges_e": {"Si64": 3.07, "N67": -2.0, "H88": 0.42}, "gap_eV": {"r²SCAN+rVV10": 3.17, "HSE06-D3(BJ)": 4.22}, "dipole_e_Å": -0.19}], "positions_Å": {"the constrained top": "N43 7.13 7.54 10.91; Si52 4.74 7.93 11.60; N55 8.89 9.01 12.40; Si60 4.61 10.56 12.28; Si64 7.67 7.83 12.43; N65 8.55 6.31 12.67; N67 5.70 9.07 12.47; H88 4.62 8.05 15.17; C122 3.21 8.33 18.04; C123 4.25 8.18 16.99; O124 3.81 8.17 15.75; C125 5.59 8.05 17.27; C126 6.55 7.89 16.22; C127 8.01 7.85 16.53; O128 6.17 7.75 15.04; H129 3.07 7.38 18.56; H130 2.26 8.64 17.62; H131 3.52 9.05 18.79; H132 5.92 8.11 18.30; H133 8.56 8.30 15.70; H134 8.27 8.35 17.46; H135 8.33 6.81 16.58", "the settled product": "N43 7.03 7.59 11.03; Si47 10.00 5.72 11.50; Si52 4.70 7.94 11.63; N55 8.97 8.88 12.37; Si60 4.41 10.70 12.26; Si64 8.19 7.42 12.16; N65 8.70 5.95 12.55; N67 5.31 9.25 12.62; H88 5.52 9.18 13.61"}, "notes_on_the_results": {"doubts": ["Its top is no saddle, but a structure on the way that stands in for one, so it's rough.", "The surface after the step isn't the equation's product, since N67–Si64 parted again as it relaxed."]}}], "rates": {"about": "Rates are by transition-state theory, from each named method's energies on r²SCAN+rVV10's structures, with a value for each temperature. The spread is the range of the methods' logarithms. rev-vdW-DF2 and optB88-vdW are close kin, so their agreement shows little. Gases are ideal, with their translation, rigid rotation, symmetry number and spin. Calculated vibrations are r²SCAN+rVV10's harmonic ones, of the whole molecule and of the surface's light atoms that it engages. A small imaginary one counts as real, and any under 50 cm⁻¹ is raised to that. Estimated vibrations come from a rule of ours, which turns a gas's rigid motions into soft vibrations and is fitted to calculated ones, so their prefactors are only typical ones. On 919 calculated states, most of them outside that fit, it misses the free energy's thermal part by 12% on average (about 13-fold in a rate at 280 °C), and by far more with bulky ligands, so it's shifted to match a like calculated state where there is one. Every site is taken to cover 0.2 nm², to match the calculated one, to ignore its neighbours and to trap each molecule that strikes it while it's empty. Desorption follows from that by detailed balance. “At once” marks a constant over kT/h, about 10¹³ s⁻¹, where this theory fails and no spread is given. A reaction's rate is how fast an unreacted site is converted for good, if that were its only reaction. A layer's group that leaves as a molecule counts as lost only once it's in the gas. Tunnelling, other conformers and a weakly bound molecule's free gliding are left out, so the spread isn't the whole error. These are single steps on an ideal face, and not rates of growth.", "celsius": [150, 250, 350, 450], "reactions": [{"equation": "C₅H₇O₂* + H* → Hacac", "note": "A constrained structure stands in for its transition state, so its rate is rough.", "vibrations": "calculated and estimated", "over_its_transition_state": {"log10_prefactor_per_second_at_250_C": 13.5, "arrhenius_activation_energy_eV_at_250_C": {"r²SCAN+rVV10": 4.27, "rev-vdW-DF2": 3.71, "optB88-vdW": 3.8, "HSE06-D3(BJ)": 4.46, "ωB97M-V": 4.5}, "log10_rate_constant_per_second": {"r²SCAN+rVV10": [-37.4, -27.7, -21.1, -16.3], "rev-vdW-DF2": [-30.7, -22.3, -16.5, -12.4], "optB88-vdW": [-31.8, -23.2, -17.3, -13.0], "HSE06-D3(BJ)": [-39.6, -29.5, -22.6, -17.6], "ωB97M-V": [-40.1, -29.9, -22.9, -17.9], "spread": [9.4, 7.6, 6.4, 5.5]}}, "log10_rate_per_site_per_second": {"r²SCAN+rVV10": [-37.4, -27.7, -21.1, -16.3], "rev-vdW-DF2": [-30.7, -22.3, -16.5, -12.4], "optB88-vdW": [-31.8, -23.2, -17.3, -13.0], "HSE06-D3(BJ)": [-39.6, -29.5, -22.6, -17.6], "ωB97M-V": [-40.1, -29.9, -22.9, -17.9], "spread": [9.4, 7.6, 6.4, 5.5]}}]}, "notes_on_the_results": {"doubts": ["The layer is crowded, in that its weakest molecule gains 0.3 eV less than a lone one in r²SCAN+rVV10. Any one molecule's loss can relieve that, so a fast loss may only thin the layer."]}, "run_times": ["r²SCAN+rVV10 relaxation, with the learned potential PET-MAD choosing the steps, 3 runs (134 to 149 atoms): 47 to 98 s each on 16 vCPUs (AMD EPYC).", "r²SCAN+rVV10 single point, with a search for lower electronic states, 5 runs (134 to 149 atoms): 86 to 123 s each on 16 vCPUs (AMD EPYC, Intel Xeon).", "search for the step's paths with the learned potential PET-MAD and D3(BJ) (149 atoms): 4,821 s on 32 vCPUs (AMD EPYC).", "r²SCAN+rVV10 search for saddles and their ends in the DFT code, with the learned potential PET-MAD choosing the steps (149 atoms): 988 s on 16 vCPUs (Intel Xeon).", "r²SCAN+rVV10 relaxation of a molecule in the DFT code, with the learned potential PET-MAD choosing the steps (15 atoms): 37 s on 8 vCPUs (AMD EPYC).", "r²SCAN+rVV10 single point of a molecule in the DFT code, with a search for lower electronic states (15 atoms): 67 s on 8 vCPUs (AMD EPYC).", "rev-vdW-DF2 single point, with a search for lower electronic states, 4 runs (134 to 149 atoms): 44 to 60 s each on 16 vCPUs (AMD EPYC).", "optB88-vdW single point, with a search for lower electronic states, 4 runs (134 to 149 atoms): 45 to 85 s each on 16 vCPUs (AMD EPYC, Intel Xeon).", "HSE06-D3(BJ) single point, with a search for lower electronic states, 4 runs (134 to 149 atoms): 12 to 20 s each on one H200.", "ωB97M-V single point, with a search for lower electronic states, 4 runs (134 to 149 atoms): 26 to 46 s each on one H200.", "search for the lowest product with the learned potential PET-MAD and D3(BJ) (149 atoms): 923 s on 32 vCPUs (AMD EPYC).", "rev-vdW-DF2 single point of a molecule in the DFT code, with a search for lower electronic states (15 atoms): 57 s on 8 vCPUs (Intel Xeon).", "optB88-vdW single point of a molecule in the DFT code, with a search for lower electronic states (15 atoms): 40 s on 8 vCPUs (AMD EPYC).", "HSE06-D3(BJ) single point of a molecule in the DFT code, with a search for lower electronic states (15 atoms): 64 s on 8 vCPUs (AMD EPYC).", "ωB97M-V single point of a molecule in the DFT code, with a search for lower electronic states (15 atoms): 143 s on 8 vCPUs (Intel Xeon).", "r²SCAN+rVV10 force constants by finite differences in the DFT code, 3 runs (134 to 149 atoms): 219 to 732 s each on 16 vCPUs (AMD EPYC).", "r²SCAN+rVV10 force constants by finite differences in the DFT code (15 atoms): 784 s on 8 vCPUs (AMD EPYC)."]}